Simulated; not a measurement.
{"material": "TaSi₂ on InGaP₂(001)", "family": "semiconductors under one contact", "design": {"semiconductor": "InGaP2", "face": "(001)", "contact": "TaSi2"}, "name": "TaSi₂ on InGaP₂(001)", "semiconductor": "InGaP2", "semiconductor_face": "(001)", "contact": "TaSi2", "contact_structure": "CrSi₂ type", "contact_space_group": "P6_222", "spin": "none, so any magnetic order is left out", "terminating_element": null, "segregated_element": null, "method": "Periodic cells of alternating semiconductor and contact, each with two interfaces and its own orientation of the contact, which takes the strain. The learned potential PET-MAD chose each cell's endings and arrangement. Our DFT code then relaxed all but the semiconductor's middle in r²SCAN (PAW, 480 eV). A barrier joins r²SCAN's Fermi level to the bulk's HSE06 band edges through the electrostatic potential in that middle, with spin–orbit coupling in the valence edge. It and the interface energy are means of the cell's two interfaces. The interface energy is against the bulk semiconductor and the strained contact, whose strain energy is the learned potential's, at the chemical potentials given, which are in the middle of any range that is left free, and against the pure element for any added atoms. That with no reservoir has each cell at the potentials that favour it least, of those that the two crystals allow with the difference between the two mixed elements held as given. A relaxation has settled once its forces are under 0.12 eV/Å and the next step promises under 0.03 eV, or once they are under 0.35 eV/Å and two steps have gained under 0.03 eV.", "check_against_measurements": {"summary": "The calculated electron barriers were compared with 84 published values, for cleanly laid metals and a few silicides on 16 semiconductors, and their difference between two semiconductors under one contact was 0.42 eV off (root mean square), or 0.38 eV without two partly finished cases. Diamond, SiC, GaN and ZnO were then set aside, as their barriers had been 0.6 to 1.2 eV off in separate checks of changing the contact, and on the other eleven it was 0.30 eV off, against 0.58 eV for predicting none, with barriers that were 0.16 eV too low on average, and nearly 0.4 eV on ZnS, ZnTe and CdTe. The difference between two contacts on one III–V crystal was worse than predicting none, and so was that between two nitrides or other such compounds on Si or Ge. On Ge, counting a later comparison, six of the seven contacts that were calculated under 0.35 eV measure 0.49 to 0.60. The ordered alloys, InAs, GaSb, AlSb, AlP, BP, BAs, BeTe, CdSe, the polar faces of CdS, compound contacts on any of these but Si and Ge, hole barriers, interface energies and the effect of changing the face are unchecked.", "properties": {"electron barrier": {"bar": "missed, with an error in a change of 0.42 eV, against a bar of 0.40 and 1.50 for predicting no change, once two partly finished cases are counted", "least_change_taken_as_resolved": "0.45 eV"}}, "failed": {"a barrier's change between two contacts on one III–V crystal": "an error in a change of 0.22 eV, against a bar of 0.40 and 0.17 for predicting no change", "a barrier's change between two nitrides or other such compounds on Si or Ge": "an error in a change of 0.36 eV, against a bar of 0.40 and 0.26 for predicting no change"}}, "notes": ["every interface is clean and at 0 K; the search lets the outer 3 to 4 Å of each crystal mix, which for a reactive metal can take up most or all of the contact, as that may be only 11 Å thick", "the search is short and can miss the lowest arrangement, and the barriers have no image lowering or band bending", "the k-mesh is shifted to leave out the zone's centre, so states at a band's very edge aren't sampled; a negative barrier means that the Fermi level lies in the band, and its size is rough", "VASP supplied the band edges' small steps from the k-mesh to the true extrema, and the spin–orbit shift", "the two mixed elements' chemical potentials differ as the energies of formation of InP and GaP do, or as nearly as the contact allows", "InGaP₂ is an ordered crystal, which stands for the alloy with equal parts"], "caution": "Some of these results are doubtful; see the notes after them.", "electron_barrier_eV": 0.86, "hole_barrier_eV": 0.88, "hse06_band_gap_eV": 1.73, "interface_energy_J_per_m2": 1.38, "interface_energy_with_no_reservoir_J_per_m2": 1.75, "values_are": "means over the cells", "cells_without_a_result": 0, "barrier_standard_error_eV": 0.08, "barrier_standard_error_is": "from the difference between a cell's two interfaces", "chemical_potentials_against_the_elements_eV": {"In": -0.35, "Ga": -0.64, "P": -0.35, "Ta": -0.69, "Si": -0.35}, "cells": [{"contact_face": "(10-10)", "contact_strains_percent": [4.0, -1.7], "area_angstrom2": 96.1, "formula": "Ga24In24P56Si63Ta36", "electron_barrier_eV": 0.86, "hole_barrier_eV": 0.88, "interface_energy_J_per_m2": 1.22, "rough_electron_barriers_at_the_semiconductors_upper_and_lower_faces_from_the_field_in_its_middle_eV": [0.67, 1.04], "k_mesh": [4, 2, 1], "largest_force_eV_per_angstrom": 0.041, "relaxation_settled": true, "thickest_mixed_layer_angstrom": 0.0, "contact_atoms": 99, "contact_atoms_over_3.6_angstrom_from_the_semiconductors": 64, "structure_from_the_learned_potential": {"lattice_angstrom": [[8.004, 0.0, 0.0], [0.0, 12.006, 0.0], [2.667, -0.025, 39.558]], "species": ["Si", "Si", "Si", "Ta", "Ta", "Ta", "Ta", "Ta", "Ta", "Si", "Si", "Si", "Si", "Si", "Si", "Si", "Si", "Si", "Ta", "Ta", "Ta", "P", "P", "P", "P", "P", "P", "In", "In", "In", "In", "In", "In", "P", "P", "P", "P", "P", "P", "Ga", "Ga", "Ga", "Ga", "Ga", "Ga", "P", "P", "P", "P", "P", "P", "In", "In", "In", "In", "In", "In", "P", "P", "P", "P", "P", "P", "Ga", "Ga", "Ga", "Ga", "Ga", "Ga", "P", "P", "P", "P", "P", "P", "In", "In", "In", "In", "In", "In", "P", "P", "P", "P", "P", "P", "Ga", "Ga", "Ga", "Ga", "Ga", "Ga", "P", "P", "P", "P", "P", "P", "In", "In", "In", "In", "In", "In", "P", "P", "P", "P", "P", "P", "Ga", "Ga", "Ga", "Ga", "Ga", "Ga", "P", "P", "P", "P", "P", "P", "P", "P", "Ta", "Ta", "Ta", "Ta", "Ta", "Ta", "Si", "Si", "Si", "Si", "Si", "Si", "Si", "Si", "Si", "Ta", "Ta", "Ta", "Si", "Si", "Si", "Si", "Si", "Si", "Si", "Si", "Si", "Ta", "Ta", "Ta", "Ta", "Ta", "Ta", "Si", "Si", "Si", "Si", "Si", "Si", "Si", "Si", "Si", "Ta", "Ta", "Ta", "Si", "Si", "Si", "Si", "Si", "Si", "Si", "Si", "Si", "Ta", "Ta", "Ta", "Ta", "Ta", "Ta", "Si", "Si", "Si", "Si", "Si", "Si", "Si", "Si", "Si", "Ta", "Ta", "Ta", "Si", "Si", "Si", "Si", "Si", "Si"], "cartesian_positions_angstrom": [[7.99, 4.009, -15.006], [5.319, 11.995, -14.966], [2.659, 8.022, -14.965], [0.183, 8.355, -14.232], [7.797, 11.66, -14.229], [5.113, 7.65, -14.151], [2.864, 0.357, -14.15], [5.527, 4.374, -14.127], [2.448, 3.634, -14.116], [6.65, 2.007, -13.554], [1.339, 6.005, -13.548], [3.993, 10.008, -13.479], [7.021, 6.389, -12.806], [0.96, 1.635, -12.795], [4.325, 2.357, -12.739], [3.669, 5.633, -12.696], [6.381, 9.532, -12.641], [1.61, 10.486, -12.641], [7.975, 4.011, -12.343], [5.438, 11.973, -12.266], [2.545, 8.043, -12.265], [0.056, 8.136, -11.691], [7.932, 11.882, -11.689], [4.937, 7.933, -11.511], [3.051, 0.074, -11.504], [5.604, 4.081, -11.484], [2.315, 3.942, -11.462], [5.984, 1.722, -10.003], [2.028, 6.302, -9.989], [2.112, 9.652, -9.88], [5.877, 10.374, -9.88], [5.84, 6.116, -9.838], [2.176, 1.906, -9.829], [0.032, 1.993, -8.452], [7.976, 6.017, -8.451], [7.998, 10.01, -8.444], [4.126, 2.015, -8.242], [3.892, 6.0, -8.243], [3.996, 10.009, -8.203], [0.04, -0.008, -7.085], [0.003, 4.005, -7.108], [-0.039, 8.022, -7.086], [4.025, 12.028, -6.952], [4.006, 4.008, -6.97], [3.984, 7.992, -6.951], [6.062, -0.002, -5.716], [6.038, 4.005, -5.724], [6.008, 7.998, -5.709], [2.001, 12.012, -5.711], [1.973, 3.999, -5.726], [1.946, 8.005, -5.717], [6.003, 10.005, -4.164], [6.003, 2.001, -4.164], [6.003, 6.003, -4.164], [2.001, 10.005, -4.164], [2.001, 2.001, -4.164], [2.001, 6.003, -4.164], [8.004, 10.005, -2.616], [0.0, 2.001, -2.616], [0.0, 6.003, -2.616], [4.002, 10.005, -2.616], [4.002, 2.001, -2.616], [4.002, 6.003, -2.616], [0.0, 0.0, -1.308], [0.0, 4.002, -1.308], [0.0, 8.004, -1.308], [4.002, 12.006, -1.308], [4.002, 4.002, -1.308], [4.002, 8.004, -1.308], [6.003, 0.0, 0.0], [6.003, 4.002, 0.0], [6.003, 8.004, 0.0], [2.001, 12.006, 0.0], [2.001, 4.002, 0.0], [2.001, 8.004, 0.0], [6.003, 10.005, 1.549], [6.003, 2.001, 1.549], [6.003, 6.003, 1.549], [2.001, 10.005, 1.549], [2.001, 2.001, 1.549], [2.001, 6.003, 1.549], [8.004, 10.005, 3.098], [0.0, 2.001, 3.098], [0.0, 6.003, 3.098], [4.002, 10.005, 3.098], [4.002, 2.001, 3.098], [4.002, 6.003, 3.098], [0.0, 0.0, 4.406], [0.0, 4.002, 4.406], [0.0, 8.004, 4.406], [4.002, 12.006, 4.406], [4.002, 4.002, 4.406], [4.002, 8.004, 4.406], [6.005, 0.022, 5.728], [5.998, 3.956, 5.719], [6.002, 8.018, 5.698], [2.0, 11.971, 5.727], [2.004, 3.982, 5.696], [2.007, 8.041, 5.72], [2.056, 6.005, 7.194], [5.948, 5.994, 7.193], [1.95, 1.98, 7.247], [6.054, 10.019, 7.256], [1.978, 10.008, 7.348], [6.017, 1.988, 7.345], [-0.0, 5.996, 8.618], [4.069, 9.948, 8.819], [3.928, 2.029, 8.819], [4.003, 5.988, 8.828], [0.039, 1.943, 8.911], [7.963, 10.058, 8.926], [7.967, 4.088, 9.964], [0.042, 7.903, 9.966], [3.997, 11.989, 10.028], [4.02, 7.962, 10.186], [3.984, 4.013, 10.186], [0.031, 0.013, 10.504], [6.073, 3.974, 11.352], [1.936, 7.987, 11.355], [6.12, 7.648, 11.469], [1.886, 4.325, 11.47], [2.371, 11.58, 11.74], [5.6, 0.378, 11.744], [6.699, 9.7, 12.401], [1.31, 2.264, 12.397], [6.861, 2.225, 13.095], [1.138, 9.725, 13.103], [3.638, 1.484, 13.136], [4.358, 10.465, 13.144], [6.444, 5.68, 13.147], [1.554, 6.282, 13.15], [8.001, 11.98, 13.875], [5.303, 7.952, 13.896], [2.693, 4.006, 13.894], [5.085, 3.59, 14.396], [2.912, 8.37, 14.407], [7.781, 7.602, 14.45], [0.215, 4.359, 14.45], [2.413, 11.581, 14.543], [5.58, 0.377, 14.546], [6.672, 9.959, 15.07], [1.318, 1.996, 15.07], [3.997, 5.977, 15.077], [6.835, 2.266, 15.787], [1.155, 9.698, 15.791], [6.496, 5.696, 15.805], [1.497, 6.265, 15.806], [3.802, 1.707, 15.819], [4.188, 10.255, 15.822], [5.333, 7.98, 16.422], [7.996, 11.984, 16.394], [2.657, 3.982, 16.421], [2.886, 8.31, 17.173], [5.555, 0.302, 17.202], [0.214, 4.297, 17.184], [2.434, 11.656, 17.199], [5.104, 3.646, 17.171], [7.774, 7.658, 17.184], [3.994, 5.978, 17.872], [6.664, 9.984, 17.892], [1.32, 1.974, 17.892], [1.08, 9.613, 18.572], [3.745, 1.608, 18.578], [6.413, 5.609, 18.575], [4.241, 10.353, 18.578], [6.904, 2.348, 18.578], [1.573, 6.35, 18.572], [5.326, 7.977, 19.199], [7.994, 11.981, 19.207], [2.659, 3.976, 19.199], [2.836, 8.254, 19.876], [5.506, 0.251, 19.891], [0.169, 4.253, 19.883], [2.48, 11.714, 19.888], [5.147, 3.711, 19.883], [7.814, 7.712, 19.882], [6.659, 9.983, 20.498], [1.32, 1.98, 20.495], [3.991, 5.983, 20.49], [4.214, 10.305, 21.265], [6.877, 2.305, 21.279], [1.539, 6.301, 21.267], [3.774, 1.655, 21.272], [6.439, 5.652, 21.278], [1.102, 9.653, 21.263], [5.325, 7.981, 21.977], [7.99, 11.98, 21.978], [2.654, 3.978, 21.971], [2.404, 11.617, 22.648], [5.077, 3.616, 22.681], [7.74, 7.617, 22.67], [5.574, 0.341, 22.674], [0.233, 4.345, 22.679], [2.908, 8.346, 22.646], [6.659, 9.978, 23.296], [1.321, 1.976, 23.289], [3.99, 5.976, 23.289], [4.184, 10.263, 23.972], [6.839, 2.258, 23.988], [1.49, 6.277, 23.961], [3.82, 1.69, 23.967], [6.473, 5.707, 23.994], [1.13, 9.706, 23.974]]}, "structure_relaxed_in_r2scan": {"lattice_angstrom": [[8.004, 0.0, 0.0], [0.0, 12.006, 0.0], [2.672, -0.017, 39.656]], "species": ["Si", "Si", "Si", "Ta", "Ta", "Ta", "Ta", "Ta", "Ta", "Si", "Si", "Si", "Si", "Si", "Si", "Si", "Si", "Si", "Ta", "Ta", "Ta", "P", "P", "P", "P", "P", "P", "In", "In", "In", "In", "In", "In", "P", "P", "P", "P", "P", "P", "Ga", "Ga", "Ga", "Ga", "Ga", "Ga", "P", "P", "P", "P", "P", "P", "In", "In", "In", "In", "In", "In", "P", "P", "P", "P", "P", "P", "Ga", "Ga", "Ga", "Ga", "Ga", "Ga", "P", "P", "P", "P", "P", "P", "In", "In", "In", "In", "In", "In", "P", "P", "P", "P", "P", "P", "Ga", "Ga", "Ga", "Ga", "Ga", "Ga", "P", "P", "P", "P", "P", "P", "In", "In", "In", "In", "In", "In", "P", "P", "P", "P", "P", "P", "Ga", "Ga", "Ga", "Ga", "Ga", "Ga", "P", "P", "P", "P", "P", "P", "P", "P", "Ta", "Ta", "Ta", "Ta", "Ta", "Ta", "Si", "Si", "Si", "Si", "Si", "Si", "Si", "Si", "Si", "Ta", "Ta", "Ta", "Si", "Si", "Si", "Si", "Si", "Si", "Si", "Si", "Si", "Ta", "Ta", "Ta", "Ta", "Ta", "Ta", "Si", "Si", "Si", "Si", "Si", "Si", "Si", "Si", "Si", "Ta", "Ta", "Ta", "Si", "Si", "Si", "Si", "Si", "Si", "Si", "Si", "Si", "Ta", "Ta", "Ta", "Ta", "Ta", "Ta", "Si", "Si", "Si", "Si", "Si", "Si", "Si", "Si", "Si", "Ta", "Ta", "Ta", "Si", "Si", "Si", "Si", "Si", "Si"], "cartesian_positions_angstrom": [[7.995, 4.003, -15.01], [5.319, 11.992, -14.958], [2.663, 8.016, -14.961], [0.175, 8.344, -14.223], [7.81, 11.664, -14.222], [5.13, 7.649, -14.127], [2.853, 0.353, -14.121], [5.549, 4.371, -14.1], [2.434, 3.632, -14.097], [6.657, 1.991, -13.592], [1.329, 6.012, -13.59], [3.994, 10.004, -13.504], [7.015, 6.394, -12.758], [0.971, 1.614, -12.752], [4.322, 2.375, -12.702], [3.664, 5.623, -12.695], [6.382, 9.54, -12.662], [1.603, 10.465, -12.658], [7.99, 4.002, -12.338], [5.415, 11.981, -12.282], [2.572, 8.027, -12.282], [0.092, 8.139, -11.671], [7.896, 11.874, -11.672], [4.97, 7.944, -11.48], [3.016, 0.053, -11.474], [5.647, 4.093, -11.456], [2.327, 3.911, -11.45], [5.947, 1.695, -10.025], [2.057, 6.316, -10.017], [2.135, 9.631, -9.888], [5.87, 10.377, -9.888], [5.85, 6.129, -9.803], [2.155, 1.878, -9.799], [-0.003, 1.972, -8.451], [8.006, 6.029, -8.451], [8.005, 10.005, -8.456], [4.115, 2.018, -8.238], [3.892, 5.985, -8.238], [4.002, 10.004, -8.219], [0.027, -0.022, -7.086], [-0.001, 4.0, -7.12], [-0.028, 8.025, -7.088], [4.015, 12.02, -6.96], [4.002, 4.001, -6.96], [3.989, 7.989, -6.959], [6.048, -0.003, -5.711], [6.038, 4.007, -5.722], [6.014, 8.0, -5.709], [1.99, 12.011, -5.71], [1.965, 3.998, -5.722], [1.956, 8.008, -5.712], [6.003, 10.005, -4.164], [6.003, 2.001, -4.164], [6.003, 6.003, -4.164], [2.001, 10.005, -4.164], [2.001, 2.001, -4.164], [2.001, 6.003, -4.164], [8.004, 10.005, -2.616], [0.0, 2.001, -2.616], [0.0, 6.003, -2.616], [4.002, 10.005, -2.616], [4.002, 2.001, -2.616], [4.002, 6.003, -2.616], [0.0, 0.0, -1.308], [0.0, 4.002, -1.308], [0.0, 8.004, -1.308], [4.002, 12.006, -1.308], [4.002, 4.002, -1.308], [4.002, 8.004, -1.308], [6.003, 0.0, 0.0], [6.003, 4.002, 0.0], [6.003, 8.004, 0.0], [2.001, 12.006, 0.0], [2.001, 4.002, 0.0], [2.001, 8.004, 0.0], [6.003, 10.005, 1.549], [6.003, 2.001, 1.549], [6.003, 6.003, 1.549], [2.001, 10.005, 1.549], [2.001, 2.001, 1.549], [2.001, 6.003, 1.549], [8.004, 10.005, 3.098], [0.0, 2.001, 3.098], [0.0, 6.003, 3.098], [4.002, 10.005, 3.098], [4.002, 2.001, 3.098], [4.002, 6.003, 3.098], [0.0, 0.0, 4.406], [0.0, 4.002, 4.406], [0.0, 8.004, 4.406], [4.002, 12.006, 4.406], [4.002, 4.002, 4.406], [4.002, 8.004, 4.406], [6.001, 0.024, 5.725], [5.996, 3.967, 5.725], [6.004, 8.011, 5.705], [2.002, 11.98, 5.725], [2.0, 3.994, 5.704], [2.007, 8.036, 5.725], [2.055, 6.008, 7.22], [5.946, 5.994, 7.218], [1.963, 1.985, 7.243], [6.04, 10.02, 7.246], [2.013, 10.011, 7.338], [5.986, 1.99, 7.338], [-0.002, 6.002, 8.653], [4.08, 9.956, 8.833], [3.919, 2.035, 8.835], [4.001, 5.996, 8.851], [0.02, 1.953, 8.885], [7.982, 10.052, 8.89], [7.971, 4.073, 9.987], [0.029, 7.929, 9.99], [3.998, 11.996, 10.044], [4.029, 7.965, 10.209], [3.97, 4.025, 10.21], [0.02, 0.004, 10.365], [6.072, 3.952, 11.375], [1.929, 8.031, 11.378], [6.133, 7.664, 11.499], [1.864, 4.324, 11.498], [2.33, 11.601, 11.713], [5.655, 0.384, 11.715], [6.695, 9.717, 12.485], [1.307, 2.27, 12.48], [6.85, 2.26, 13.144], [1.149, 9.718, 13.145], [3.685, 1.49, 13.141], [4.312, 10.485, 13.143], [6.401, 5.677, 13.172], [1.594, 6.303, 13.173], [8.001, 11.991, 13.891], [5.315, 7.952, 13.937], [2.68, 4.026, 13.938], [5.054, 3.624, 14.417], [2.942, 8.354, 14.418], [7.791, 7.601, 14.457], [0.205, 4.378, 14.457], [2.392, 11.622, 14.552], [5.605, 0.356, 14.552], [6.684, 9.966, 15.122], [1.309, 2.013, 15.119], [3.997, 5.988, 15.113], [6.833, 2.268, 15.814], [1.164, 9.707, 15.812], [6.509, 5.702, 15.834], [1.485, 6.274, 15.835], [3.812, 1.692, 15.821], [4.182, 10.285, 15.822], [5.335, 8.007, 16.466], [7.999, 11.992, 16.434], [2.66, 3.973, 16.465], [2.871, 8.312, 17.219], [5.554, 0.311, 17.245], [0.201, 4.292, 17.232], [2.442, 11.669, 17.245], [5.124, 3.662, 17.222], [7.792, 7.683, 17.228], [3.997, 5.986, 17.925], [6.664, 9.991, 17.95], [1.328, 1.985, 17.954], [1.086, 9.637, 18.63], [3.751, 1.625, 18.635], [6.414, 5.626, 18.63], [4.245, 10.35, 18.633], [6.907, 2.338, 18.638], [1.577, 6.346, 18.624], [5.33, 7.988, 19.246], [7.997, 11.991, 19.253], [2.662, 3.986, 19.253], [2.835, 8.261, 19.93], [5.508, 0.254, 19.956], [0.166, 4.259, 19.938], [2.485, 11.716, 19.95], [5.159, 3.713, 19.935], [7.825, 7.714, 19.937], [6.664, 9.99, 20.564], [1.324, 1.984, 20.566], [4.0, 5.989, 20.561], [4.208, 10.3, 21.34], [6.867, 2.307, 21.364], [1.531, 6.297, 21.345], [3.79, 1.673, 21.349], [6.464, 5.665, 21.36], [1.116, 9.675, 21.342], [5.336, 7.988, 22.051], [7.994, 11.991, 22.054], [2.66, 3.984, 22.037], [2.419, 11.632, 22.739], [5.086, 3.626, 22.773], [7.753, 7.632, 22.762], [5.577, 0.339, 22.764], [0.234, 4.341, 22.774], [2.908, 8.346, 22.736], [6.663, 9.987, 23.371], [1.327, 1.981, 23.351], [3.998, 5.99, 23.343], [4.172, 10.245, 24.046], [6.833, 2.258, 24.082], [1.496, 6.262, 24.047], [3.829, 1.708, 24.052], [6.494, 5.711, 24.081], [1.153, 9.727, 24.043]]}}, {"contact_face": "(10-10)", "contact_strains_percent": [4.0, -1.7], "area_angstrom2": 96.1, "formula": "Ga24In24P55Si55Ta33", "electron_barrier_eV": 0.86, "hole_barrier_eV": 0.87, "interface_energy_J_per_m2": 1.26, "k_mesh": [4, 2, 1], "largest_force_eV_per_angstrom": 0.111, "relaxation_settled": true, "thickest_mixed_layer_angstrom": 0.0, "contact_atoms": 88, "contact_atoms_over_3.6_angstrom_from_the_semiconductors": 56, "structure_from_the_learned_potential": {"lattice_angstrom": [[8.004, 0.0, 0.0], [0.0, 12.006, 0.0], [0.997, 0.02, 38.153]], "species": ["Si", "Si", "Si", "Si", "Si", "Si", "Ta", "Ta", "Ta", "Si", "Si", "Si", "Si", "Si", "Si", "Si", "Si", "Si", "Ta", "Ta", "Ta", "Ta", "Ta", "Ta", "P", "P", "P", "P", "P", "P", "In", "In", "In", "In", "In", "In", "P", "P", "P", "P", "P", "P", "Ga", "Ga", "Ga", "Ga", "Ga", "Ga", "P", "P", "P", "P", "P", "P", "In", "In", "In", "In", "In", "In", "P", "P", "P", "P", "P", "P", "Ga", "Ga", "Ga", "Ga", "Ga", "Ga", "P", "P", "P", "P", "P", "P", "In", "In", "In", "In", "In", "In", "P", "P", "P", "P", "P", "P", "Ga", "Ga", "Ga", "Ga", "Ga", "Ga", "P", "P", "P", "P", "P", "P", "In", "In", "In", "In", "In", "In", "P", "P", "P", "P", "P", "P", "Ga", "Ga", "Ga", "Ga", "Ga", "Ga", "P", "P", "P", "P", "P", "P", "P", "Si", "Si", "Ta", "Ta", "Ta", "Ta", "Ta", "Ta", "Si", "Si", "Si", "Si", "Si", "Si", "Si", "Si", "Ta", "Ta", "Ta", "Si", "Si", "Si", "Si", "Si", "Si", "Si", "Si", "Si", "Ta", "Ta", "Ta", "Ta", "Ta", "Ta", "Si", "Si", "Si", "Si", "Si", "Si", "Si", "Si", "Si", "Ta", "Ta", "Ta", "Si", "Si", "Si", "Si", "Si", "Si", "Si", "Si", "Si", "Ta", "Ta", "Ta", "Ta", "Ta", "Ta", "Si", "Si", "Si"], "cartesian_positions_angstrom": [[0.083, 0.102, -15.385], [5.778, 7.562, -15.372], [3.104, 11.559, -15.365], [0.435, 3.551, -15.368], [5.414, 4.106, -15.361], [2.753, 8.109, -15.322], [0.264, 7.834, -14.706], [2.924, 3.834, -14.605], [5.588, 11.836, -14.607], [1.859, 1.442, -14.018], [7.194, 5.41, -14.017], [1.357, 10.226, -14.002], [6.657, 2.224, -14.006], [4.537, 9.428, -13.971], [3.988, 6.225, -13.962], [6.985, 9.832, -13.376], [1.574, 5.855, -13.346], [4.245, 1.832, -13.313], [-0.038, 0.171, -12.76], [5.924, 7.485, -12.723], [3.221, 11.503, -12.718], [0.552, 3.494, -12.73], [5.293, 4.16, -12.704], [2.624, 8.159, -12.554], [0.205, 7.972, -12.118], [2.897, 3.93, -11.775], [5.624, 11.864, -11.676], [1.609, 0.121, -10.984], [4.571, 8.143, -10.896], [6.938, 3.764, -10.938], [2.164, 6.194, -10.218], [2.096, 9.764, -10.026], [5.945, 1.734, -9.838], [5.997, 6.006, -9.956], [2.028, 2.247, -9.783], [5.907, 10.069, -9.799], [0.104, 6.044, -8.504], [0.038, 9.939, -8.432], [3.995, 5.978, -8.364], [4.011, 2.03, -8.251], [7.984, 1.989, -8.266], [3.918, 10.06, -8.218], [0.03, -0.046, -7.047], [-0.016, 4.06, -7.076], [0.024, 7.968, -7.078], [3.958, 12.023, -6.947], [4.009, 4.054, -6.994], [4.022, 7.992, -7.028], [6.018, -0.005, -5.725], [6.016, 4.026, -5.716], [6.037, 7.991, -5.733], [1.971, 12.002, -5.677], [1.98, 4.007, -5.728], [2.008, 7.996, -5.725], [6.003, 10.005, -4.164], [6.003, 2.001, -4.164], [6.003, 6.003, -4.164], [2.001, 10.005, -4.164], [2.001, 2.001, -4.164], [2.001, 6.003, -4.164], [8.004, 10.005, -2.616], [0.0, 2.001, -2.616], [0.0, 6.003, -2.616], [4.002, 10.005, -2.616], [4.002, 2.001, -2.616], [4.002, 6.003, -2.616], [0.0, 0.0, -1.308], [0.0, 4.002, -1.308], [0.0, 8.004, -1.308], [4.002, 12.006, -1.308], [4.002, 4.002, -1.308], [4.002, 8.004, -1.308], [6.003, 0.0, 0.0], [6.003, 4.002, 0.0], [6.003, 8.004, 0.0], [2.001, 12.006, 0.0], [2.001, 4.002, 0.0], [2.001, 8.004, 0.0], [6.003, 10.005, 1.549], [6.003, 2.001, 1.549], [6.003, 6.003, 1.549], [2.001, 10.005, 1.549], [2.001, 2.001, 1.549], [2.001, 6.003, 1.549], [8.004, 10.005, 3.098], [0.0, 2.001, 3.098], [0.0, 6.003, 3.098], [4.002, 10.005, 3.098], [4.002, 2.001, 3.098], [4.002, 6.003, 3.098], [0.0, 0.0, 4.406], [0.0, 4.002, 4.406], [0.0, 8.004, 4.406], [4.002, 12.006, 4.406], [4.002, 4.002, 4.406], [4.002, 8.004, 4.406], [5.998, 0.024, 5.706], [6.009, 3.991, 5.728], [6.026, 7.989, 5.705], [1.995, 12.024, 5.728], [1.996, 3.96, 5.734], [1.99, 7.976, 5.699], [6.045, 10.011, 7.214], [1.959, 9.985, 7.22], [2.008, 5.976, 7.25], [6.108, 5.997, 7.27], [5.89, 2.004, 7.295], [1.981, 1.99, 7.347], [4.004, 10.127, 8.65], [4.051, 6.192, 8.716], [7.897, 1.812, 8.831], [7.998, 9.878, 8.822], [0.073, 5.891, 8.914], [3.959, 2.17, 8.979], [4.055, 8.225, 10.018], [0.039, 3.787, 10.087], [3.981, 0.012, 10.074], [4.096, 4.36, 10.168], [0.012, 11.82, 10.204], [0.023, 7.931, 10.238], [5.909, 11.453, 11.386], [2.057, 11.862, 11.431], [5.93, 7.873, 11.437], [2.13, 8.198, 11.446], [6.061, 4.274, 11.638], [2.547, 6.042, 11.902], [1.39, 3.344, 11.956], [4.873, 3.03, 13.152], [5.502, 0.72, 13.162], [5.448, 9.577, 13.205], [0.193, 5.323, 13.247], [2.407, 10.118, 13.218], [5.139, 6.172, 13.233], [2.701, 1.538, 13.233], [7.603, 2.326, 13.353], [7.941, 9.828, 13.967], [2.624, 5.871, 14.17], [6.865, 7.557, 14.487], [3.718, 8.115, 14.518], [1.002, 0.126, 14.538], [4.034, 11.556, 14.614], [1.448, 3.544, 14.689], [6.404, 4.202, 14.722], [1.258, 7.832, 15.348], [6.589, 11.796, 15.36], [3.903, 3.913, 15.385], [7.623, 2.187, 15.962], [2.313, 10.207, 15.931], [5.036, 6.272, 15.909], [2.855, 1.496, 15.891], [5.516, 9.443, 15.902], [0.191, 5.484, 15.958], [2.609, 5.854, 16.693], [5.243, 1.854, 16.604], [7.919, 9.841, 16.582], [1.452, 3.517, 17.354], [4.157, 11.525, 17.306], [6.822, 7.517, 17.323], [6.357, 4.182, 17.35], [1.043, 0.176, 17.313], [3.71, 8.19, 17.315], [3.906, 3.844, 18.13], [6.6, 11.849, 18.115], [1.258, 7.856, 18.108], [0.098, 5.583, 18.727], [2.764, 1.572, 18.713], [5.442, 9.572, 18.72], [7.736, 2.109, 18.728], [2.413, 10.125, 18.712], [5.082, 6.129, 18.736], [2.59, 5.855, 19.414], [5.249, 1.844, 19.398], [7.927, 9.853, 19.393], [6.339, 4.22, 20.04], [1.01, 0.221, 20.021], [3.682, 8.223, 20.024], [1.504, 3.477, 20.038], [4.174, 11.482, 20.023], [6.834, 7.485, 20.028], [1.257, 7.856, 20.7], [3.926, 3.853, 20.732], [6.593, 11.846, 20.727], [0.153, 5.527, 21.419], [2.826, 1.522, 21.408], [5.472, 9.524, 21.432], [5.032, 6.18, 21.436], [7.688, 2.17, 21.42], [2.364, 10.176, 21.413], [2.596, 5.853, 22.224], [5.254, 1.851, 22.236], [7.914, 9.846, 22.202]]}, "structure_relaxed_in_r2scan": {"lattice_angstrom": [[8.004, 0.0, 0.0], [0.0, 12.006, 0.0], [0.957, 0.003, 38.183]], "species": ["Si", "Si", "Si", "Si", "Si", "Si", "Ta", "Ta", "Ta", "Si", "Si", "Si", "Si", "Si", "Si", "Si", "Si", "Si", "Ta", "Ta", "Ta", "Ta", "Ta", "Ta", "P", "P", "P", "P", "P", "P", "In", "In", "In", "In", "In", "In", "P", "P", "P", "P", "P", "P", "Ga", "Ga", "Ga", "Ga", "Ga", "Ga", "P", "P", "P", "P", "P", "P", "In", "In", "In", "In", "In", "In", "P", "P", "P", "P", "P", "P", "Ga", "Ga", "Ga", "Ga", "Ga", "Ga", "P", "P", "P", "P", "P", "P", "In", "In", "In", "In", "In", "In", "P", "P", "P", "P", "P", "P", "Ga", "Ga", "Ga", "Ga", "Ga", "Ga", "P", "P", "P", "P", "P", "P", "In", "In", "In", "In", "In", "In", "P", "P", "P", "P", "P", "P", "Ga", "Ga", "Ga", "Ga", "Ga", "Ga", "P", "P", "P", "P", "P", "P", "P", "Si", "Si", "Ta", "Ta", "Ta", "Ta", "Ta", "Ta", "Si", "Si", "Si", "Si", "Si", "Si", "Si", "Si", "Ta", "Ta", "Ta", "Si", "Si", "Si", "Si", "Si", "Si", "Si", "Si", "Si", "Ta", "Ta", "Ta", "Ta", "Ta", "Ta", "Si", "Si", "Si", "Si", "Si", "Si", "Si", "Si", "Si", "Ta", "Ta", "Ta", "Si", "Si", "Si", "Si", "Si", "Si", "Si", "Si", "Si", "Ta", "Ta", "Ta", "Ta", "Ta", "Ta", "Si", "Si", "Si"], "cartesian_positions_angstrom": [[0.132, 0.143, -15.335], [5.831, 7.554, -15.332], [3.171, 11.57, -15.314], [0.49, 3.552, -15.307], [5.474, 4.137, -15.318], [2.816, 8.148, -15.286], [0.336, 7.845, -14.664], [2.974, 3.856, -14.612], [5.652, 11.857, -14.553], [1.921, 1.443, -13.982], [7.286, 5.449, -13.977], [1.398, 10.248, -13.977], [6.707, 2.261, -13.951], [4.598, 9.442, -13.93], [4.024, 6.243, -13.965], [7.051, 9.823, -13.328], [1.646, 5.854, -13.328], [4.274, 1.871, -13.262], [0.022, 0.198, -12.687], [5.935, 7.455, -12.699], [3.258, 11.492, -12.667], [0.625, 3.507, -12.644], [5.387, 4.232, -12.676], [2.687, 8.204, -12.554], [0.198, 8.123, -12.065], [3.05, 3.834, -11.923], [5.644, 11.86, -11.702], [1.667, 0.094, -10.923], [4.605, 8.116, -10.855], [6.934, 3.761, -10.86], [2.059, 6.23, -10.266], [2.154, 9.748, -10.034], [5.915, 1.726, -9.82], [5.94, 5.983, -9.942], [1.819, 2.349, -9.861], [5.954, 10.054, -9.797], [0.063, 6.029, -8.501], [0.08, 9.925, -8.433], [3.914, 5.962, -8.393], [3.888, 2.041, -8.35], [7.917, 1.938, -8.222], [3.954, 10.071, -8.226], [0.029, -0.083, -7.027], [-0.067, 4.041, -7.071], [0.021, 7.956, -7.078], [3.928, 12.053, -6.982], [3.952, 4.032, -7.023], [4.015, 7.984, -7.046], [5.992, -0.004, -5.735], [5.961, 4.025, -5.723], [6.027, 7.987, -5.739], [1.97, 12.0, -5.67], [1.942, 3.999, -5.73], [2.006, 8.0, -5.728], [6.003, 10.005, -4.164], [6.003, 2.001, -4.164], [6.003, 6.003, -4.164], [2.001, 10.005, -4.164], [2.001, 2.001, -4.164], [2.001, 6.003, -4.164], [8.004, 10.005, -2.616], [0.0, 2.001, -2.616], [0.0, 6.003, -2.616], [4.002, 10.005, -2.616], [4.002, 2.001, -2.616], [4.002, 6.003, -2.616], [0.0, 0.0, -1.308], [0.0, 4.002, -1.308], [0.0, 8.004, -1.308], [4.002, 12.006, -1.308], [4.002, 4.002, -1.308], [4.002, 8.004, -1.308], [6.003, 0.0, 0.0], [6.003, 4.002, 0.0], [6.003, 8.004, 0.0], [2.001, 12.006, 0.0], [2.001, 4.002, 0.0], [2.001, 8.004, 0.0], [6.003, 10.005, 1.549], [6.003, 2.001, 1.549], [6.003, 6.003, 1.549], [2.001, 10.005, 1.549], [2.001, 2.001, 1.549], [2.001, 6.003, 1.549], [8.004, 10.005, 3.098], [0.0, 2.001, 3.098], [0.0, 6.003, 3.098], [4.002, 10.005, 3.098], [4.002, 2.001, 3.098], [4.002, 6.003, 3.098], [0.0, 0.0, 4.406], [0.0, 4.002, 4.406], [0.0, 8.004, 4.406], [4.002, 12.006, 4.406], [4.002, 4.002, 4.406], [4.002, 8.004, 4.406], [5.994, 0.024, 5.703], [6.005, 4.002, 5.722], [6.022, 7.989, 5.706], [1.989, 12.019, 5.723], [1.991, 3.967, 5.729], [1.986, 7.974, 5.702], [6.043, 10.013, 7.211], [1.942, 9.984, 7.219], [1.984, 5.973, 7.26], [6.095, 5.997, 7.279], [5.876, 2.011, 7.283], [1.945, 1.987, 7.333], [3.994, 10.092, 8.647], [4.033, 6.142, 8.717], [7.871, 1.844, 8.828], [7.988, 9.915, 8.829], [0.052, 5.909, 8.927], [3.924, 2.139, 8.939], [4.055, 8.175, 10.0], [-0.006, 3.805, 10.12], [3.95, -0.005, 10.045], [4.018, 4.302, 10.186], [-0.02, 11.862, 10.199], [0.049, 7.968, 10.232], [5.857, 11.47, 11.384], [2.027, 11.872, 11.445], [5.948, 7.863, 11.452], [2.157, 8.22, 11.463], [5.981, 4.27, 11.621], [2.455, 6.045, 11.881], [1.374, 3.378, 11.963], [4.936, 3.023, 13.197], [5.536, 0.715, 13.185], [5.469, 9.566, 13.206], [0.206, 5.357, 13.267], [2.429, 10.144, 13.243], [5.22, 6.173, 13.249], [2.714, 1.532, 13.245], [7.628, 2.302, 13.362], [7.956, 9.854, 14.004], [2.681, 5.876, 14.139], [6.88, 7.6, 14.506], [3.748, 8.116, 14.51], [1.033, 0.121, 14.556], [4.04, 11.583, 14.613], [1.48, 3.57, 14.668], [6.453, 4.202, 14.712], [1.295, 7.835, 15.361], [6.608, 11.795, 15.396], [3.932, 3.923, 15.418], [7.661, 2.202, 15.96], [2.351, 10.205, 15.937], [5.069, 6.271, 15.914], [2.886, 1.502, 15.903], [5.521, 9.446, 15.896], [0.201, 5.499, 15.96], [2.62, 5.863, 16.697], [5.277, 1.86, 16.645], [7.943, 9.856, 16.601], [1.483, 3.524, 17.365], [4.182, 11.536, 17.322], [6.848, 7.526, 17.342], [6.374, 4.181, 17.361], [1.076, 0.182, 17.339], [3.724, 8.196, 17.333], [3.932, 3.854, 18.16], [6.627, 11.855, 18.139], [1.28, 7.865, 18.147], [0.122, 5.583, 18.756], [2.785, 1.579, 18.75], [5.462, 9.574, 18.753], [7.764, 2.123, 18.76], [2.438, 10.138, 18.742], [5.106, 6.141, 18.758], [2.613, 5.858, 19.47], [5.274, 1.845, 19.44], [7.959, 9.864, 19.449], [6.363, 4.21, 20.074], [1.034, 0.219, 20.06], [3.699, 8.224, 20.062], [1.517, 3.488, 20.07], [4.194, 11.491, 20.059], [6.849, 7.501, 20.059], [1.269, 7.866, 20.75], [3.942, 3.846, 20.763], [6.615, 11.857, 20.756], [0.161, 5.542, 21.463], [2.838, 1.534, 21.464], [5.492, 9.549, 21.481], [5.052, 6.162, 21.465], [7.721, 2.165, 21.475], [2.389, 10.177, 21.454], [2.607, 5.851, 22.238], [5.281, 1.857, 22.276], [7.942, 9.864, 22.25]]}}, {"contact_face": "(0001)", "contact_strains_percent": [0.5, -3.3], "area_angstrom2": 96.1, "formula": "Ga24In24P51Si81Ta41", "electron_barrier_eV": 0.86, "hole_barrier_eV": 0.88, "interface_energy_J_per_m2": 1.64, "rough_electron_barriers_at_the_semiconductors_upper_and_lower_faces_from_the_field_in_its_middle_eV": [0.7, 1.02], "k_mesh": [4, 2, 1], "largest_force_eV_per_angstrom": 0.048, "relaxation_settled": true, "thickest_mixed_layer_angstrom": 0.2, "contact_atoms": 122, "contact_atoms_over_3.6_angstrom_from_the_semiconductors": 90, "structure_from_the_learned_potential": {"lattice_angstrom": [[-8.004, 0.0, 0.0], [-4.002, -12.006, 0.0], [-3.838, -3.938, 41.678]], "species": ["Ta", "Ta", "Ta", "Ta", "Si", "Si", "Ta", "Si", "Si", "Si", "Si", "Si", "Si", "Si", "Si", "Si", "Si", "Si", "Si", "Si", "Si", "Ta", "Ta", "Ta", "Ta", "Si", "Si", "Si", "Ta", "Si", "P", "P", "P", "In", "In", "In", "In", "In", "In", "P", "P", "P", "P", "P", "P", "Ga", "Ga", "Ga", "Ga", "Ga", "Ga", "P", "P", "P", "P", "P", "P", "In", "In", "In", "In", "In", "In", "P", "P", "P", "P", "P", "P", "Ga", "Ga", "Ga", "Ga", "Ga", "Ga", "P", "P", "P", "P", "P", "P", "In", "In", "In", "In", "In", "In", "P", "P", "P", "P", "P", "P", "Ga", "Ga", "Ga", "Ga", "Ga", "Ga", "P", "P", "P", "P", "P", "P", "In", "In", "In", "In", "In", "In", "P", "P", "P", "P", "P", "P", "Ga", "Ga", "Ga", "Ga", "Ga", "Ga", "P", "P", "P", "Ta", "P", "P", "P", "Si", "Ta", "Si", "Ta", "Si", "Si", "Si", "Si", "Ta", "Si", "Ta", "Si", "Si", "Si", "Si", "Ta", "Si", "Si", "Ta", "Si", "Ta", "Si", "Si", "Si", "Si", "Si", "Ta", "Ta", "Ta", "Si", "Si", "Si", "Si", "Si", "Si", "Si", "Ta", "Ta", "Ta", "Ta", "Ta", "Si", "Si", "Si", "Si", "Si", "Ta", "Ta", "Ta", "Ta", "Ta", "Si", "Si", "Si", "Si", "Si", "Si", "Si", "Si", "Si", "Si", "Si", "Si", "Si", "Si", "Si", "Si", "Si", "Si", "Si", "Si", "Ta", "Ta", "Ta", "Ta", "Ta", "Si", "Si", "Si", "Si", "Si", "Ta", "Ta", "Ta", "Ta", "Ta", "Si", "Si", "Si", "Si", "Si"], "cartesian_positions_angstrom": [[-9.968, -7.27, -14.916], [-5.982, -4.866, -14.913], [-5.985, -9.669, -14.884], [-1.978, -2.484, -14.879], [-4.635, -7.222, -14.869], [-3.316, -9.745, -14.852], [-5.985, -0.079, -14.855], [-3.321, -4.924, -14.858], [-8.636, -4.804, -14.859], [-7.337, -7.363, -14.851], [-4.632, -2.398, -14.838], [-7.323, -2.537, -14.835], [-8.621, -9.613, -14.83], [-0.642, -0.0, -14.812], [-3.321, -0.118, -14.804], [-3.262, -7.09, -12.772], [-7.338, -5.174, -12.75], [-4.638, -9.879, -12.726], [-4.685, -5.058, -12.732], [-8.628, -2.217, -12.699], [-3.328, -2.242, -12.693], [-9.998, -9.673, -12.663], [-1.973, -4.888, -12.66], [-5.956, -7.321, -12.664], [-5.978, -2.433, -12.644], [-4.637, -0.018, -12.562], [-8.639, -7.326, -12.573], [-7.356, -9.658, -12.574], [-1.99, -0.042, -12.526], [-7.3, -0.063, -12.538], [-7.951, -3.722, -11.192], [-3.945, -8.428, -11.181], [-3.967, -3.707, -11.146], [-5.98, -10.428, -9.982], [-2.045, -5.941, -9.982], [-6.106, -6.41, -9.976], [-1.995, -1.424, -9.917], [-9.896, -10.167, -9.897], [-5.999, -1.698, -9.88], [-4.072, -6.032, -8.402], [-3.968, -10.083, -8.351], [-8.05, -6.026, -8.361], [-8.028, -1.931, -8.332], [-3.97, -1.917, -8.326], [-7.92, -10.009, -8.313], [-7.999, -7.988, -7.009], [-8.018, -3.989, -7.07], [-4.003, -8.027, -7.075], [-4.014, -4.005, -7.082], [-7.975, -11.987, -6.96], [0.009, 0.006, -6.961], [-10.016, -8.013, -5.732], [-2.015, -4.005, -5.747], [-5.988, -8.007, -5.724], [-6.012, -3.998, -5.751], [-9.986, -12.002, -5.69], [-5.986, -12.003, -5.672], [-10.005, -10.005, -4.164], [-2.001, -6.003, -4.164], [-6.003, -10.005, -4.164], [-6.003, -6.003, -4.164], [-6.003, -2.001, -4.164], [-2.001, -2.001, -4.164], [-8.004, -10.005, -2.616], [-8.004, -6.003, -2.616], [-4.002, -10.005, -2.616], [-4.002, -6.003, -2.616], [-4.002, -2.001, -2.616], [-8.004, -2.001, -2.616], [-8.004, -8.004, -1.308], [-8.004, -4.002, -1.308], [-4.002, -8.004, -1.308], [-4.002, -4.002, -1.308], [-8.004, -12.006, -1.308], [0.0, 0.0, -1.308], [-10.005, -8.004, 0.0], [-2.001, -4.002, 0.0], [-6.003, -8.004, 0.0], [-6.003, -4.002, 0.0], [-10.005, -12.006, 0.0], [-6.003, -12.006, 0.0], [-10.005, -10.005, 1.549], [-2.001, -6.003, 1.549], [-6.003, -10.005, 1.549], [-6.003, -6.003, 1.549], [-6.003, -2.001, 1.549], [-2.001, -2.001, 1.549], [-8.004, -10.005, 3.098], [-8.004, -6.003, 3.098], [-4.002, -10.005, 3.098], [-4.002, -6.003, 3.098], [-4.002, -2.001, 3.098], [-8.004, -2.001, 3.098], [-8.004, -8.004, 4.406], [-8.004, -4.002, 4.406], [-4.002, -8.004, 4.406], [-4.002, -4.002, 4.406], [-8.004, -12.006, 4.406], [0.0, 0.0, 4.406], [-10.0, -8.001, 5.709], [-2.016, -3.976, 5.734], [-6.007, -8.056, 5.684], [-5.991, -3.976, 5.703], [-9.988, -11.977, 5.736], [-6.019, -12.071, 5.73], [-5.964, -6.028, 7.151], [-2.035, -5.995, 7.239], [-6.059, -10.061, 7.24], [-5.997, -1.975, 7.273], [-9.948, -9.964, 7.306], [-2.038, -2.021, 7.374], [-7.953, -5.811, 8.682], [-4.033, -10.081, 8.717], [-4.048, -6.178, 8.795], [-7.965, -1.985, 8.855], [-7.963, -9.93, 8.878], [-4.08, -2.156, 8.936], [-7.885, -7.775, 9.853], [-4.015, -11.984, 10.089], [-4.156, -8.194, 10.08], [-4.054, -4.218, 10.082], [-7.842, -3.948, 10.167], [-3.993, -1.126, 11.12], [-10.003, -8.39, 11.148], [-1.946, -4.187, 11.219], [-6.07, -11.706, 11.286], [-7.947, -10.052, 11.49], [-6.115, -7.876, 11.494], [-10.071, -11.813, 11.571], [-5.908, -4.042, 11.738], [-9.784, -6.297, 11.909], [-5.759, -1.712, 13.448], [-11.216, -11.206, 13.544], [-5.825, -6.349, 13.607], [-7.129, -8.754, 13.599], [-3.126, -1.664, 13.612], [-8.443, -1.637, 13.641], [-4.404, -8.838, 13.656], [-9.798, -8.745, 13.672], [-3.266, -6.397, 13.695], [-5.819, -11.25, 13.696], [-8.47, -11.278, 13.699], [-8.378, -6.38, 13.713], [-7.252, -4.006, 13.727], [-4.395, -4.028, 13.74], [-1.823, -4.009, 13.74], [-7.135, -1.548, 15.787], [-4.487, -1.688, 15.785], [-9.831, -11.213, 15.827], [-3.177, -8.758, 15.855], [-5.818, -8.818, 15.855], [-8.46, -8.868, 15.853], [-7.177, -11.158, 15.853], [-4.489, -6.486, 15.876], [-4.444, -11.283, 15.87], [-7.14, -6.335, 15.883], [-9.82, -6.412, 15.884], [-1.805, -1.61, 15.888], [-5.824, -4.012, 15.901], [-3.175, -3.94, 15.913], [-8.468, -4.072, 15.917], [-6.547, -5.214, 18.067], [-2.541, -2.801, 18.062], [-6.544, -0.404, 18.04], [-6.547, -10.017, 18.04], [-2.552, -7.616, 18.053], [-3.824, -5.214, 18.061], [-7.815, -2.802, 18.049], [-3.82, -0.412, 18.024], [-3.819, -10.011, 18.05], [-7.825, -7.617, 18.051], [-9.1, -5.213, 18.066], [-5.087, -2.795, 18.055], [-1.083, -0.4, 18.049], [-9.1, -10.016, 18.03], [-5.101, -7.621, 18.057], [-5.82, -6.412, 20.234], [-1.819, -4.007, 20.234], [-5.82, -1.607, 20.234], [-5.818, -11.214, 20.224], [-9.819, -8.815, 20.225], [-3.17, -6.474, 20.248], [-7.174, -4.066, 20.248], [-3.174, -1.66, 20.241], [-11.172, -11.276, 20.238], [-7.171, -8.877, 20.237], [-4.467, -3.943, 20.247], [-8.466, -1.544, 20.245], [-8.464, -11.153, 20.23], [-4.463, -8.751, 20.245], [-8.464, -6.35, 20.25], [-3.173, -3.952, 22.447], [-7.174, -1.554, 22.445], [-7.173, -11.156, 22.434], [-3.169, -8.753, 22.437], [-7.172, -6.348, 22.447], [-4.462, -6.464, 22.447], [-8.466, -4.069, 22.448], [-4.464, -1.67, 22.445], [-4.463, -11.274, 22.437], [-8.464, -8.87, 22.437], [-9.819, -6.408, 22.454], [-5.819, -4.01, 22.456], [-1.817, -1.612, 22.451], [-9.819, -11.216, 22.444], [-5.817, -8.811, 22.447], [-6.55, -5.203, 24.641], [-2.539, -2.813, 24.638], [-6.542, -0.405, 24.623], [-6.545, -10.007, 24.614], [-2.55, -7.602, 24.617], [-3.82, -5.212, 24.654], [-7.815, -2.815, 24.649], [-3.812, -0.412, 24.64], [-3.816, -10.014, 24.632], [-7.822, -7.611, 24.643], [-9.095, -5.207, 24.642], [-5.086, -2.813, 24.637], [-1.081, -0.427, 24.626], [-9.094, -10.018, 24.615], [-5.092, -7.608, 24.622]]}, "structure_relaxed_in_r2scan": {"lattice_angstrom": [[-8.004, 0.0, 0.0], [-4.002, -12.006, 0.0], [-3.862, -3.921, 41.7]], "species": ["Ta", "Ta", "Ta", "Ta", "Si", "Si", "Ta", "Si", "Si", "Si", "Si", "Si", "Si", "Si", "Si", "Si", "Si", "Si", "Si", "Si", "Si", "Ta", "Ta", "Ta", "Ta", "Si", "Si", "Si", "Ta", "Si", "P", "P", "P", "In", "In", "In", "In", "In", "In", "P", "P", "P", "P", "P", "P", "Ga", "Ga", "Ga", "Ga", "Ga", "Ga", "P", "P", "P", "P", "P", "P", "In", "In", "In", "In", "In", "In", "P", "P", "P", "P", "P", "P", "Ga", "Ga", "Ga", "Ga", "Ga", "Ga", "P", "P", "P", "P", "P", "P", "In", "In", "In", "In", "In", "In", "P", "P", "P", "P", "P", "P", "Ga", "Ga", "Ga", "Ga", "Ga", "Ga", "P", "P", "P", "P", "P", "P", "In", "In", "In", "In", "In", "In", "P", "P", "P", "P", "P", "P", "Ga", "Ga", "Ga", "Ga", "Ga", "Ga", "P", "P", "P", "Ta", "P", "P", "P", "Si", "Ta", "Si", "Ta", "Si", "Si", "Si", "Si", "Ta", "Si", "Ta", "Si", "Si", "Si", "Si", "Ta", "Si", "Si", "Ta", "Si", "Ta", "Si", "Si", "Si", "Si", "Si", "Ta", "Ta", "Ta", "Si", "Si", "Si", "Si", "Si", "Si", "Si", "Ta", "Ta", "Ta", "Ta", "Ta", "Si", "Si", "Si", "Si", "Si", "Ta", "Ta", "Ta", "Ta", "Ta", "Si", "Si", "Si", "Si", "Si", "Si", "Si", "Si", "Si", "Si", "Si", "Si", "Si", "Si", "Si", "Si", "Si", "Si", "Si", "Si", "Ta", "Ta", "Ta", "Ta", "Ta", "Si", "Si", "Si", "Si", "Si", "Ta", "Ta", "Ta", "Ta", "Ta", "Si", "Si", "Si", "Si", "Si"], "cartesian_positions_angstrom": [[-9.95, -7.298, -14.901], [-5.96, -4.872, -14.888], [-5.958, -9.685, -14.857], [-1.969, -2.511, -14.852], [-4.628, -7.262, -14.849], [-3.291, -9.744, -14.846], [-5.964, -0.089, -14.856], [-3.304, -4.931, -14.84], [-8.604, -4.82, -14.844], [-7.331, -7.39, -14.819], [-4.623, -2.428, -14.836], [-7.322, -2.566, -14.829], [-8.589, -9.626, -14.824], [-0.607, -0.021, -14.802], [-3.313, -0.132, -14.798], [-3.261, -7.086, -12.74], [-7.344, -5.23, -12.707], [-4.594, -9.937, -12.684], [-4.667, -5.101, -12.689], [-8.591, -2.202, -12.658], [-3.341, -2.23, -12.664], [-9.967, -9.702, -12.682], [-1.953, -4.899, -12.687], [-5.949, -7.36, -12.644], [-5.969, -2.452, -12.675], [-4.615, -0.027, -12.57], [-8.636, -7.343, -12.527], [-7.334, -9.687, -12.506], [-1.967, -0.063, -12.567], [-7.25, -0.083, -12.493], [-7.948, -3.744, -11.157], [-3.912, -8.459, -11.169], [-3.96, -3.71, -11.114], [-6.035, -10.366, -10.026], [-2.041, -5.961, -9.985], [-6.1, -6.418, -9.96], [-2.009, -1.409, -9.947], [-9.906, -10.127, -9.889], [-5.998, -1.75, -9.882], [-4.061, -6.027, -8.397], [-4.014, -10.065, -8.372], [-8.052, -6.019, -8.356], [-8.044, -1.919, -8.341], [-3.966, -1.911, -8.326], [-7.929, -10.014, -8.311], [-8.011, -7.99, -7.014], [-8.031, -3.981, -7.073], [-4.007, -8.025, -7.076], [-4.022, -4.002, -7.083], [-7.992, -11.988, -6.965], [0.003, 0.022, -6.982], [-10.021, -8.016, -5.726], [-2.023, -4.001, -5.741], [-5.997, -8.004, -5.722], [-6.022, -3.992, -5.75], [-10.002, -11.998, -5.688], [-5.993, -12.002, -5.677], [-10.005, -10.005, -4.164], [-2.001, -6.003, -4.164], [-6.003, -10.005, -4.164], [-6.003, -6.003, -4.164], [-6.003, -2.001, -4.164], [-2.001, -2.001, -4.164], [-8.004, -10.005, -2.616], [-8.004, -6.003, -2.616], [-4.002, -10.005, -2.616], [-4.002, -6.003, -2.616], [-4.002, -2.001, -2.616], [-8.004, -2.001, -2.616], [-8.004, -8.004, -1.308], [-8.004, -4.002, -1.308], [-4.002, -8.004, -1.308], [-4.002, -4.002, -1.308], [-8.004, -12.006, -1.308], [0.0, 0.0, -1.308], [-10.005, -8.004, 0.0], [-2.001, -4.002, 0.0], [-6.003, -8.004, 0.0], [-6.003, -4.002, 0.0], [-10.005, -12.006, 0.0], [-6.003, -12.006, 0.0], [-10.005, -10.005, 1.549], [-2.001, -6.003, 1.549], [-6.003, -10.005, 1.549], [-6.003, -6.003, 1.549], [-6.003, -2.001, 1.549], [-2.001, -2.001, 1.549], [-8.004, -10.005, 3.098], [-8.004, -6.003, 3.098], [-4.002, -10.005, 3.098], [-4.002, -6.003, 3.098], [-4.002, -2.001, 3.098], [-8.004, -2.001, 3.098], [-8.004, -8.004, 4.406], [-8.004, -4.002, 4.406], [-4.002, -8.004, 4.406], [-4.002, -4.002, 4.406], [-8.004, -12.006, 4.406], [0.0, 0.0, 4.406], [-9.997, -8.0, 5.72], [-2.015, -3.975, 5.737], [-6.006, -8.052, 5.686], [-5.993, -3.967, 5.702], [-9.99, -11.962, 5.725], [-6.016, -12.06, 5.725], [-5.959, -6.021, 7.153], [-2.019, -5.989, 7.258], [-6.035, -10.057, 7.244], [-6.005, -1.956, 7.256], [-9.921, -9.967, 7.32], [-2.037, -2.012, 7.367], [-7.93, -5.808, 8.699], [-4.012, -10.079, 8.723], [-4.047, -6.176, 8.795], [-7.966, -1.958, 8.839], [-7.934, -9.962, 8.876], [-4.087, -2.148, 8.905], [-7.881, -7.814, 9.818], [-4.035, -11.98, 10.104], [-4.129, -8.193, 10.088], [-4.053, -4.204, 10.053], [-7.843, -3.916, 10.148], [-4.038, -1.167, 11.091], [-9.94, -8.302, 11.115], [-1.954, -4.114, 11.167], [-6.107, -11.743, 11.29], [-7.94, -10.061, 11.552], [-6.094, -7.941, 11.503], [-10.086, -11.75, 11.604], [-5.903, -3.939, 11.728], [-9.834, -6.2, 11.896], [-5.782, -1.71, 13.461], [-11.243, -11.268, 13.603], [-5.834, -6.401, 13.668], [-7.148, -8.739, 13.597], [-3.128, -1.651, 13.567], [-8.447, -1.646, 13.65], [-4.38, -8.839, 13.667], [-9.785, -8.829, 13.685], [-3.276, -6.377, 13.654], [-5.833, -11.238, 13.722], [-8.45, -11.333, 13.714], [-8.404, -6.406, 13.676], [-7.244, -4.068, 13.697], [-4.4, -4.057, 13.724], [-1.819, -3.986, 13.742], [-7.16, -1.555, 15.804], [-4.471, -1.7, 15.786], [-9.837, -11.201, 15.851], [-3.168, -8.756, 15.856], [-5.822, -8.818, 15.864], [-8.457, -8.892, 15.858], [-7.181, -11.142, 15.873], [-4.48, -6.473, 15.873], [-4.473, -11.292, 15.887], [-7.163, -6.344, 15.882], [-9.828, -6.427, 15.88], [-1.809, -1.604, 15.895], [-5.818, -4.033, 15.891], [-3.162, -3.932, 15.907], [-8.475, -4.081, 15.91], [-6.547, -5.217, 18.073], [-2.55, -2.808, 18.076], [-6.538, -0.424, 18.049], [-6.548, -10.021, 18.059], [-2.541, -7.614, 18.068], [-3.826, -5.212, 18.076], [-7.82, -2.804, 18.062], [-3.829, -0.417, 18.051], [-3.819, -10.013, 18.054], [-7.822, -7.617, 18.069], [-9.105, -5.217, 18.07], [-5.096, -2.793, 18.055], [-1.094, -0.41, 18.068], [-9.099, -10.01, 18.054], [-5.101, -7.61, 18.062], [-5.82, -6.414, 20.261], [-1.818, -4.007, 20.258], [-5.822, -1.609, 20.261], [-5.818, -11.212, 20.253], [-9.822, -8.814, 20.26], [-3.175, -6.474, 20.26], [-7.18, -4.072, 20.256], [-3.179, -1.664, 20.253], [-11.177, -11.276, 20.246], [-7.178, -8.879, 20.253], [-4.467, -3.941, 20.255], [-8.465, -1.55, 20.257], [-8.463, -11.153, 20.244], [-4.461, -8.756, 20.252], [-8.461, -6.348, 20.261], [-3.175, -3.947, 22.471], [-7.176, -1.552, 22.472], [-7.176, -11.154, 22.462], [-3.178, -8.754, 22.464], [-7.174, -6.347, 22.475], [-4.462, -6.466, 22.472], [-8.467, -4.074, 22.472], [-4.467, -1.674, 22.47], [-4.464, -11.281, 22.464], [-8.465, -8.873, 22.467], [-9.82, -6.413, 22.473], [-5.822, -4.013, 22.469], [-1.82, -1.612, 22.47], [-9.822, -11.216, 22.458], [-5.821, -8.809, 22.463], [-6.545, -5.194, 24.68], [-2.541, -2.813, 24.662], [-6.539, -0.404, 24.66], [-6.547, -10.006, 24.646], [-2.555, -7.611, 24.647], [-3.818, -5.202, 24.674], [-7.819, -2.821, 24.667], [-3.814, -0.408, 24.655], [-3.824, -10.016, 24.655], [-7.829, -7.61, 24.668], [-9.099, -5.207, 24.665], [-5.097, -2.818, 24.673], [-1.083, -0.42, 24.649], [-9.102, -10.023, 24.65], [-5.098, -7.61, 24.658]]}}], "notes_on_the_results": {"notes": ["in cells 1 and 2 the two interfaces together are rich in the semiconductor's anions, as the search could choose among a face's endings and add atoms; a real contact with fewer to draw on could have another barrier", "the search could add or remove atoms at the chemical potentials given, as if from a reservoir, and the interface energy includes what that gained; had the two crystals been their only source, with pure elements left over or the alloy's proportions shifted, the same cells would give 1.75 J/m², or less if those elements reacted in turn", "along (001) this ordered alloy is a stack of pure planes, and the search tried only three of each face's four endings, so which parent compound's layer meets the contact, and a surplus of up to a plane, may come from that limit or from only a slight preference"]}, "run_times": ["structure search with the learned potential PET-MAD, 3 runs (191 to 221 atoms): 983 to 1,175 s each on 16 vCPUs (AMD EPYC).", "r²SCAN relaxation in our DFT code, 3 runs (191 to 221 atoms): 322 to 650 s each on 16 vCPUs (Intel Xeon).", "r²SCAN single point in our DFT code (203 atoms): 1,320 s on 16 vCPUs (Intel Xeon).", "r²SCAN single point in our DFT code, 2 runs (191 to 221 atoms): 170 to 595 s each on 16 vCPUs (Intel Xeon)."]}